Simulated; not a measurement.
{"formula": "Ag7PS6", "space_group": "P2_13", "property": "point defect", "of": {"defect": "F on S's site", "site": ["S", "12b", 0.1065, 0.6219, 0.1153]}, "method": {"name": "DD-RSH-CAM supercell at one k-point, with the atoms held where r²SCAN left them after a search in PBEsol, and corrected for its size", "program": "VASP 6.6.1, with our DFT code for the band gap and the permittivities, and pydefect 0.10.1 for the correction", "known_error": "Seventeen donors' levels were 0.19 eV from measured ones on average, but the six deeper than 0.1 eV were 0.4 off and the worst 1.7."}, "notes": ["Only the nearest neighbours are listed, so longer bonds may be left out.", "The remaining notes are on the crystal's structure and ground state.", "r²SCAN puts Cu's and Ag's filled d levels too high, so such a compound's gap is typically 0.6 to 1.1 eV too narrow, and can close."], "caution": "Some of these results are doubtful; see the notes after them.", "structure": {"cell": {"a": 10.433}, "sites": [["Ag", "4a", 0.0983, 0.0983, 0.0983], ["Ag", "12b", 0.016, 0.3499, 0.3226], ["Ag", "12b", 0.0265, 0.762, 0.7608], ["P", "4a", 0.4982, 0.4982, 0.4982], ["S", "4a", 0.2317, 0.2317, 0.2317], ["S", "4a", 0.6132, 0.6132, 0.6132], ["S", "4a", 0.9655, 0.9655, 0.9655], ["S", "12b", 0.1065, 0.6219, 0.1153]], "relaxed_in": "r²SCAN", "starting_structure": "a calculated one from the Materials Project"}, "values": {"host_band_gap_eV": 2.28, "stable_charges": [1, -1], "transition_levels": [{"charges": "+1/-1", "above_valence_band_eV": 1.86, "below_conduction_band_eV": 0.42}]}, "ground_state": {"method": "r²SCAN", "program": "our DFT code", "energy_above_hull_meV_per_atom": 0, "magnetic_order": "none"}, "notes_on_the_results": {"notes": ["Charges from +1 to −1 were calculated, in a supercell of 56 atoms whose images lie 10.4 Å apart. There, at one mean-value k-point, away from Γ, VASP relaxed 13 defect structures with PBEsol, and then, with r²SCAN, the best at each charge that the defect held. A relaxation stops, often at its first step in the second functional, once it is predicted to gain under 4 meV more in the first or 8 meV in the second, and that gain is counted. One that runs out of steps may have up to 50 meV left. The size correction (after Kumagai and Oba) uses a static permittivity of 15.8. Of three sites it is on the one that is lowest at a charge of +1, by 0.45 and 1.05 eV in PBEsol. Its other charges were started only there, and on another site its levels may differ. Of the four sites that S has, only three were calculated.", "VASP then ran DD-RSH-CAM on two of the defect's structures and on the perfect cell, with the atoms held. Those are the states that were stable in r²SCAN or might become so, and the hybrid hasn't tested any other charge. The valence-band top is the perfect cell's highest level, moved by r²SCAN's step from its k-point to the true top, and the gap of 2.3 eV is DD-RSH-CAM's by our DFT code. DD-RSH-CAM's share of exact exchange falls from 100% at short range to 14% at long range, which is the inverse of the crystal's electronic permittivity, and is half way between at 0.4 Å.", "As the Fermi level rises through the gap, the defect's charge goes from +1 to −1. (+1/−1) lies 1.86 eV above the valence-band top and 0.42 eV below the conduction-band bottom. It takes more than one electron at once (negative U), and there the charge 0 lies 0.40 eV higher by a hydrogen-like estimate.", "Counting from the valence-band top, the study from r²SCAN's energies, in HSE06's gap of 2.0 eV, has (+1/−1) at 1.40 eV. That puts (+1/−1) 0.57 eV below HSE06's conduction-band bottom.", "At a charge of +1, it has 1 P at 1.59 Å, where S had 1 P at 2.06 Å and 3 Ag at 2.51 to 2.78 Å (of which 3 Ag are now 3.04 to 3.39 Å away), and lies 0.7 Å off the site. At a charge of −1, it has 3 Ag at 2.29 to 2.43 Å, where S had 1 P at 2.06 Å and 3 Ag at 2.51 to 2.78 Å (of which 1 P is now 3.18 Å away), and lies 1.2 Å off the site.", "At a charge of +1, DD-RSH-CAM leaves a force of 0.8 eV/Å, net of any in the perfect cell, on an atom, so that state might gain up to some tenths of an eV by relaxing."]}, "run_times": {"this_property": ["Our DFT code, r²SCAN DFPT permittivity and Born charges with their ground state (56 atoms, 3×3×3 k-mesh, further k-points of its own for the field's response): 1.9 min on 16 vCPUs (AMD EPYC).", "Our DFT code, RPA@r²SCAN dielectric matrix at one q-point with its ground state (56 atoms, 1 k-point, 4,737 empty bands, 100 eV screening cutoff): 21 min on 16 vCPUs (AMD EPYC).", "Our DFT code, DD-RSH-CAM single point (56 atoms, 4 k-points): 2.9 min on 32 vCPUs (AMD EPYC).", "Our DFT code, DD-RSH-CAM's screened stand-in single point with band energies (56 atoms, 4 k-points, bands at 2 k-points): 5.6 min on 32 vCPUs (AMD EPYC).", "Our DFT code, r²SCAN single point (56 atoms, 3×3×3 k-mesh): 22 s on 16 vCPUs (AMD EPYC).", "Our DFT code, HSE06 single point with band energies (56 atoms, 4 k-points, bands at 2 k-points): 5.5 min on 32 vCPUs (AMD EPYC).", "Our DFT code, r²SCAN single point with band energies (56 atoms, 3×3×3 k-mesh, bands at 4 k-points): 27 s on 16 vCPUs (AMD EPYC).", "Our DFT code, r²SCAN DFPT Γ-point phonons, permittivity and Born charges with their ground state (56 atoms, 3×3×3 k-mesh, further k-points of its own for the field's response): 13 min on 16 vCPUs (AMD EPYC).", "Our DFT code, r²SCAN DFPT Γ-point phonons with their ground state (56 atoms, 5×5×5 k-mesh): 32 min on 16 vCPUs (AMD EPYC).", "pydefect, finite-size charge corrections, 17 runs: 2 to 3 s each on 4 vCPUs, summing to 40 s.", "Its runs, timed or not, include those on the perfect crystal, and the semilocal search for the defect's structures."]}}